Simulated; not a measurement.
{"formula": "Ca5SiO4(AsO4)2", "space_group": "P2_12_12_1", "property": "relaxed structure and formation energy", "method": {"name": "r²SCAN", "program": "dft", "known_error": "On oxides and halides in our tests, it missed measured formation enthalpies by 0.07 eV per atom and volumes by 1% on average. Its competing phases and elements may have used any of our builds. Put on one zero, their energies agreed within 0.13 meV per atom in nine of ten, but about one magnetic run in fifty ended in another state."}, "notes": ["A learned potential took the relaxation's first steps, and DFT finished it. No distortion of lower symmetry was looked for, except any that an order of spins or orbitals brings, so the crystal may be unstable against one.", "The hull is built from a list of measured and predicted phases of these elements, in the same method. Most of those were relaxed by a learned potential and then loosely by DFT, which in a few left the potential's cell as it was.", "A label such as Ca1 counts that element's sites, in the structure's order.", "Our list of phases has no other structure of this formula, so none was compared.", "The gap in r²SCAN is typically 20 to 30% too narrow, by our tests."], "structure": {"cell": {"a": 6.807, "b": 10.293, "c": 15.708}, "sites": [["Ca", "4a", 0.0765, 0.1568, 0.3573], ["Ca", "4a", 0.0949, 0.172, 0.6485], ["Ca", "4a", 0.1129, 0.5683, 0.3373], ["Ca", "4a", 0.1225, 0.5646, 0.6557], ["Ca", "4a", 0.2044, 0.191, 0.9955], ["Si", "4a", 0.1006, 0.8647, 0.3229], ["As", "4a", 0.1049, 0.8739, 0.6788], ["As", "4a", 0.2232, 0.5788, 0.9957], ["O", "4a", 0.0235, 0.0916, 0.506], ["O", "4a", 0.0205, 0.7723, 0.4007], ["O", "4a", 0.0346, 0.7763, 0.5979], ["O", "4a", 0.0622, 0.4729, 0.2054], ["O", "4a", 0.069, 0.4831, 0.7941], ["O", "4a", 0.1567, 0.765, 0.2451], ["O", "4a", 0.1595, 0.7738, 0.7604], ["O", "4a", 0.1841, 0.5745, 0.4971], ["O", "4a", 0.1883, 0.3525, 0.4067], ["O", "4a", 0.2057, 0.3571, 0.5901], ["O", "4a", 0.2138, 0.0513, 0.8612], ["O", "4a", 0.2132, 0.0327, 0.1393]], "relaxed_in": "r²SCAN", "before_relaxation": {"source": "a guess, made by putting other elements into another crystal's structure, and relaxing or resizing it with learned potentials", "space_group": "P2_12_12_1", "cell": {"a": 6.847, "b": 10.34, "c": 15.778}, "sites": [["Ca", "4a", 0.0757, 0.1573, 0.3571], ["Ca", "4a", 0.0959, 0.1714, 0.6484], ["Ca", "4a", 0.1095, 0.5658, 0.3363], ["Ca", "4a", 0.1206, 0.5626, 0.6555], ["Ca", "4a", 0.2031, 0.198, 0.995], ["Si", "4a", 0.1008, 0.8636, 0.3229], ["As", "4a", 0.103, 0.8736, 0.6792], ["As", "4a", 0.224, 0.5805, 0.9958], ["O", "4a", 0.0209, 0.095, 0.5052], ["O", "4a", 0.0232, 0.7699, 0.4005], ["O", "4a", 0.0384, 0.7758, 0.5981], ["O", "4a", 0.0621, 0.4723, 0.2036], ["O", "4a", 0.0715, 0.4824, 0.7949], ["O", "4a", 0.1524, 0.7653, 0.2443], ["O", "4a", 0.1545, 0.7743, 0.761], ["O", "4a", 0.1859, 0.5732, 0.4969], ["O", "4a", 0.1874, 0.3526, 0.4068], ["O", "4a", 0.203, 0.3568, 0.5899], ["O", "4a", 0.2133, 0.0537, 0.8605], ["O", "4a", 0.2163, 0.0322, 0.1413]]}}, "values": {"formation_energy_eV_per_atom": -2.797, "energy_above_hull_meV_per_atom": 0, "cohesive_energy_eV_per_atom": 5.54, "band_gap_eV": 4.48, "gap_is_direct": false, "least_direct_gap_eV": 4.5, "density_g_per_cm3": 3.44, "volume_Å3_per_atom": 13.76, "magnetic_order": "none", "dimensions_of_bonding": 3, "is_polar": false, "nearest_neighbours_Å": {"Si–O": 1.63, "As–O": 1.68, "Ca–O": 2.25}, "neighbours": {"Ca1": "7 O at 2.29 to 2.66 Å", "Ca2": "7 O (6 at 2.25 to 2.48 and 1 at 2.91 Å)", "Ca3": "7 O at 2.28 to 2.56 Å", "Ca4": "7 O at 2.31 to 2.72 Å [1 more O at 3.31 Å]", "Ca5": "8 O at 2.36 to 2.91 Å [1 more O at 3.45 Å]", "Si": "4 O (1 at 1.63 and 3 at 1.64 Å) [SiO₄ tetrahedron, angles 105 to 115°]", "As1 and As2": "4 O at 1.68 to 1.70 Å [AsO₄ tetrahedron, angles 103 to 118°]", "O1": "1 As at 1.68 Å and 2 Ca at 2.43 and 2.46 Å", "O2, O4, O6 and O11": "1 Si at 1.63 to 1.64 Å and 3 Ca at 2.31 to 2.58 Å", "O3, O5 and O10": "1 As at 1.69 Å and 3 Ca at 2.25 to 2.66 Å", "O7": "1 As at 1.69 Å and 3 Ca (1 at 2.46, 1 at 2.48 and 1 at 2.72 Å)", "O8": "1 As at 1.70 Å and 4 Ca (2 at 2.53, 1 at 2.56 and 1 at 2.91 Å)", "O9 and O12": "1 As at 1.68 to 1.69 Å and 3 Ca (2 at 2.28 to 2.53 and 1 at 2.79 to 2.91 Å)"}, "shortest_distances_of_other_pairs_Å": {"Ca–Si": 3.06, "Ca–As": 3.1, "Ca–Ca": 3.44}, "lowest_mixture_of_other_formulas": [{"formula": "Ca3(AsO4)2", "space_group": "R3", "share_of_atoms": 0.65, "formation_energy_eV_per_atom": -2.496, "structure_is_from": "the Materials Project"}, {"formula": "Ca2SiO4", "space_group": "Pnma", "share_of_atoms": 0.35, "formation_energy_eV_per_atom": -3.327, "structure_is_from": "the Materials Project"}], "energy_above_that_mixture_meV_per_atom": -10}, "notes_on_the_results": {"notes": ["Through its 7 to 8 O, each Ca shares faces with 0 to 4 Ca, edges with 2 to 4 Ca, 0 to 1 Si and 1 to 2 As, and corners with 2 to 5 Ca, 1 to 2 Si and 1 to 3 As. Through its 4 O, Si shares edges with 3 Ca, and corners with 6 Ca. Through its 4 O, As1 shares edges with 3 Ca, and corners with 6 Ca. Through its 4 O, As2 shares edges with 4 Ca, and corners with 4 Ca.", "The formation energy is relative to fcc Ca, diamond Si, black As (not its usual form) and O₂ molecules.", "The relaxed crystal is itself among the listed phases, one built by analogy with a form of Ca₅SiP₂O₁₂.", "No moments survive from a start with parallel spins.", "The band gap is indirect, from the zone-boundary point k = (0, 0.5, 0.5) to Γ. The least direct gap lies at Γ. Here k is in the reciprocal axes of the conventional cell."]}, "run_times": {"relaxation_and_ground_state": ["The learned potential PET-MAD, first guess at the structure, which DFT may not use (80 atoms): 25 s on 4 vCPUs (AMD EPYC).", "r²SCAN single point, 2 runs (80 atoms): 49 s (36 k-points) and 73 s (12 k-points, spin-polarised) on 16 vCPUs (Intel Xeon).", "r²SCAN relaxation (80 atoms, 12 k-points, 5 steps): 40 s on 16 vCPUs (Intel Xeon).", "r²SCAN single point with band energies, 2 runs (80 atoms, 12 k-points): 95 s (bands at 20 k-points) and 2.8 min (bands at 29 k-points) on 16 vCPUs (Intel Xeon).", "Together these used 1.9 vCPU-hours."]}}